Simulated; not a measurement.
{"formula": "CdPt(PO4)2", "space_group": "C2/m", "property": "orbital make-up of the electronic states", "method": {"name": "r²SCAN, with Löwdin's projections of the states", "program": "our DFT code", "known_error": "In our tests on 61 crystals, our DFT code and VASP agreed within 0.05 eV on a centre and 1 point on a share nine times in ten, but another choice of orbitals often changes a share by 10 to 60% of itself, and typically moves a centre by 0.1 eV, or by 0.3 for an early metal's d and 0.7 for a metal's p."}, "notes": ["Our DFT code projects the states on free atoms' orbitals, made orthogonal by Löwdin's method, and our own script averages over energy, so counts and shares are approximate.", "A shell's centre is the mean energy of the middle 80% of its filled states, over all its element's atoms, and its marks are the means around their 10% and 90% points. Its count includes its share of the bonds, so a formally empty shell has one too.", "What a shell has below the lowest energy that is counted, as in the 2s bands of N, O and F, is left out, so its count can be short.", "In our tests against measurement (in arXiv:1505.05245 and arXiv:2007.11150), r²SCAN put the d states of Zn and Cd 1.6 to 3.2 eV too high.", "Energies are from the valence-band top, and states are counted down to −12 eV, or −17 for Cd 4d. A shell may have gaps between its marks, so its centre is a mean and needn't be a level. Weight in a distant band can pull a mark far out, and the centre too.", "The shares of the highest filled and the lowest empty state are means over any states that are degenerate with them. Those within 0.3 eV can differ, since a flatter band nearby can outweigh that state.", "The rest of the states lies in shells that aren't named, such as most elements' outer s, or in no orbital, as between the atoms. Most metals' empty p shells aren't projected on, so their neighbours' counts and shares take in part of that weight.", "These states are calculated without spin–orbit coupling, which would split Pt 5d.", "The remaining notes are on the crystal's structure and ground state.", "The gap of an oxide of Zn, Cd, In or tetravalent Sn in r²SCAN is often half the real one."], "values": {"filled_shells": {"Cd 4d": {"electrons_per_atom": 9.9, "centre_eV": -6.72, "lower_mark_eV": -7.5, "upper_mark_eV": -4.8}, "Pt 5d": {"electrons_per_atom": 7.6, "centre_eV": -3.88, "lower_mark_eV": -8.0, "upper_mark_eV": -0.7}, "P 3p": {"electrons_per_atom": 1.1, "centre_eV": -5.86, "lower_mark_eV": -8.2, "upper_mark_eV": -2.7}, "O 2p": {"electrons_per_atom": 5.0, "centre_eV": -3.84, "lower_mark_eV": -7.9, "upper_mark_eV": -1.1}}, "shares_within_0.3_eV_of_the_valence_band_top_percent": {"O 2p": 70, "Pt 5d": 28, "P 3p": 1, "the rest": 2}, "shares_within_0.3_eV_of_the_conduction_band_bottom_percent": {"Pt 5d": 49, "O 2p": 34, "P 3p": 3, "the rest": 13}, "shares_of_the_highest_filled_state_percent": {"O 2p": 69, "Pt 5d": 29, "the rest": 2}, "shares_of_the_lowest_empty_state_percent": {"Pt 5d": 50, "O 2p": 32, "P 3p": 4, "the rest": 13}}, "structure": {"cell": {"a": 7.884, "b": 5.222, "c": 6.93, "beta": 90.15}, "sites": [["Cd", "2a", 0, 0, 0], ["Pt", "2c", 0, 0, 0.5], ["P", "4i", 0.3549, 0, 0.2778], ["O", "4i", 0.2491, 0, 0.462], ["O", "4i", 0.2698, 0, 0.0848], ["O", "8j", 0.0266, 0.2561, 0.7153]], "relaxed_in": "r²SCAN", "starting_structure": "a calculated one, made by putting other elements into a structure from the Materials Project or the Crystallography Open Database and relaxing it with the learned potential PET-OMat"}, "ground_state": {"method": "r²SCAN", "program": "our DFT code", "energy_above_hull_meV_per_atom": 11, "magnetic_order": "none"}, "run_times": {"this_property": ["Our DFT code, r²SCAN single point with density of states (12 atoms, 144 k-points, 1,352-point k-mesh for the density of states): 27 s on 16 vCPUs (Intel Xeon)."]}}